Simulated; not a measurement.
{"formula": "Zr2SiAsSe2", "space_group": "P-4m2", "property": "relaxed structure and formation energy", "method": {"name": "r²SCAN+rVV10", "program": "dft", "known_error": "On layered crystals in our tests, it missed measured formation enthalpies by 0.08 eV per atom and volumes by 1.9% on average. Its competing phases and elements may have used any of our builds. Put on one zero, their energies agreed within 0.13 meV per atom in nine of ten, but about one magnetic run in fifty ended in another state."}, "notes": ["The hull is built from a list of measured and predicted phases of these elements, in the same method. Most of those were relaxed by a learned potential and then loosely by DFT, which in a few left the potential's cell as it was.", "In our tests the cohesive energies of 22 transition metals missed by 0.4 eV per atom on average, and a compound carries its elements' errors in proportion.", "The states at the Fermi level are averaged over about 0.1 eV.", "Our list of phases has no other structure of this formula, so none was compared."], "caution": "Some of these results are doubtful; see the notes after them.", "structure": {"cell": {"a": 3.703, "c": 8.283}, "sites": [["Zr", "2g", 0, 0.5, 0.2538], ["Si", "1a", 0, 0, 0], ["As", "1b", 0.5, 0.5, 0], ["Se", "2g", 0, 0.5, 0.6235]], "relaxed_in": "r²SCAN+rVV10", "before_relaxation": {"source": "a calculated one, made by putting other elements into a structure from the Materials Project or the Crystallography Open Database and relaxing it with the learned potential PET-OMat", "space_group": "P-4m2", "cell": {"a": 3.617, "c": 9.851}, "sites": [["Zr", "2g", 0, 0.5, 0.2171], ["Si", "1a", 0, 0, 0], ["As", "1b", 0.5, 0.5, 0], ["Se", "2g", 0, 0.5, 0.6649]]}}, "values": {"formation_energy_eV_per_atom": -1.232, "energy_above_hull_meV_per_atom": 41, "cohesive_energy_eV_per_atom": 5.44, "band_gap_eV": 0.0, "states_at_fermi_level_per_eV_per_atom": 0.32, "unenhanced_sommerfeld_coefficient_mJ_per_K2_per_mol_of_atoms": 0.75, "density_g_per_cm3": 6.48, "volume_Å3_per_atom": 18.93, "magnetic_order": "none", "dimensions_of_bonding": 3, "is_polar": false, "nearest_neighbours_Å": {"Si–As": 2.62, "Zr–Si": 2.8, "Zr–Se": 2.81}, "neighbours": {"Zr": "2 Si at 2.80 Å, 2 As at 2.80 Å, 5 Se (4 at 2.81 and 1 at 3.06 Å) and 4 Zr at 3.70 Å", "Si": "4 As at 2.62 Å and 4 Zr at 2.80 Å", "As": "4 Si at 2.62 Å and 4 Zr at 2.80 Å", "Se": "5 Zr (4 at 2.81 and 1 at 3.06 Å)"}, "shortest_distances_of_other_pairs_Å": {"Si–Si": 3.7}, "lowest_mixture_of_other_formulas": [{"formula": "ZrAsSe", "space_group": "Immm", "share_of_atoms": 0.5, "formation_energy_eV_per_atom": -1.308, "structure_is_from": "Alexandria"}, {"formula": "ZrSiSe", "space_group": "P4/nmm", "share_of_atoms": 0.5, "formation_energy_eV_per_atom": -1.237, "structure_is_from": "the Materials Project"}], "energy_above_that_mixture_meV_per_atom": 41}, "notes_on_the_results": {"notes": ["DFT reaches this structure both by itself and after a learned potential has taken the relaxation's first steps. No distortion of lower symmetry was looked for, except any that an order of spins or orbitals brings, so the crystal may be unstable against one.", "The crystal's relaxation moved far from the starting structure.", "Through its 2 As and 5 Se, Zr shares faces with 2 Zr, edges with 6 Zr and 2 Si, and corners with 8 Zr and 4 Si. Through its 4 As, Si shares edges with 4 Zr and 4 Si, and corners with 8 Zr and 4 Si (Si–As–Si 180°).", "The crystal's strongest bonds, judged by their lengths, formed layers before its relaxation, and now form a three-dimensional network. A bond that joins them, Zr–Se, has shortened from 4.41 to 3.06 Å.", "The formation energy is relative to ω-Zr (lower in r²SCAN+rVV10 than its usual form), diamond Si, grey As and trigonal Se.", "No lower state came from starting with parallel spins."]}, "run_times": {"relaxation_and_ground_state": ["r²SCAN+rVV10 single point, 6 runs (6 atoms): from 10 s (294 k-points, light settings) to 20 s (768 k-points) on 4 vCPUs (AMD EPYC), summing to 84 s.", "r²SCAN+rVV10 relaxation, 3 runs (6 atoms): from 7 s (128 k-points, 2 steps) to 22 s (128 k-points, 11 steps) on 4 vCPUs (AMD EPYC), summing to 46 s.", "r²SCAN+rVV10 relaxation (6 atoms, 768 k-points, 5 steps): 11 s on 16 vCPUs (AMD EPYC).", "r²SCAN+rVV10 single point with band energies (6 atoms, 384 k-points, bands at 198 k-points): 8 s on 16 vCPUs (AMD EPYC).", "Together these used 14 vCPU-minutes."]}}